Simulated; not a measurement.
{"formula": "CsK(SH)2", "space_group": "Pm", "property": "electric field gradients and quadrupole couplings", "method": {"name": "r²SCAN+rVV10", "program": "dft", "known_error": "In our tests on 74 crystals, 83 quadrupole couplings of various elements lay typically 10% from the measured ones, and within 25% four times in five, though small ones can be far off."}, "notes": ["The gradients are for atoms at rest. Vzz is the tensor's principal value of largest size. A coupling is the size of eQVzz/h, for the isotope's tabulated quadrupole moment Q (Stone, IAEA, INDC(NDS)-0833, 2021). A site's number counts its element's sites in the structure's order.", "Our tests had no ²H.", "The remaining notes are on the crystal's structure and ground state.", "The gap in r²SCAN+rVV10 is typically 20 to 30% too narrow, by our tests."], "caution": "Some of these results are doubtful; see the notes after them.", "values": {"sites": {"Cs": {"Vzz_1e21_V_per_m2": 1.37, "asymmetry": 0.81, "isotope": "133Cs", "quadrupole_coupling_size_MHz": 0.114, "highest_NQR_line_MHz": 0.023}, "K": {"Vzz_1e21_V_per_m2": 0.44, "asymmetry": 0.55, "Vzz_axis": "at 73° to the line to its nearest atom, an H", "isotope": "39K", "quadrupole_coupling_size_MHz": 0.638, "highest_NQR_line_MHz": 0.334}, "H1": {"Vzz_1e21_V_per_m2": 2.3, "asymmetry": 0.01, "isotope": "2H", "quadrupole_coupling_size_MHz": 0.159, "highest_NQR_line_MHz": 0.12}, "H2": {"Vzz_1e21_V_per_m2": 2.3, "asymmetry": 0.0, "isotope": "2H", "quadrupole_coupling_size_MHz": 0.159, "highest_NQR_line_MHz": 0.119}, "S1": {"Vzz_1e21_V_per_m2": 19.0, "asymmetry": 0.13, "isotope": "33S", "quadrupole_coupling_size_MHz": 31.9, "highest_NQR_line_MHz": 16.0}, "S2": {"Vzz_1e21_V_per_m2": 19.8, "asymmetry": 0.15, "isotope": "33S", "quadrupole_coupling_size_MHz": 33.2, "highest_NQR_line_MHz": 16.7}}}, "structure": {"cell": {"a": 4.536, "b": 5.198, "c": 6.94, "beta": 101.64}, "sites": [["Cs", "1a", 0, 0, 0], ["K", "1b", 0.4523, 0.5, 0.5235], ["H", "1a", 0.7085, 0, 0.3583], ["H", "1b", 0.7731, 0.5, 0.1628], ["S", "1a", 0.9518, 0, 0.5059], ["S", "1b", 0.5, 0.5, 0.0432]], "relaxed_in": "r²SCAN+rVV10", "starting_structure": "a calculated one from the Open Quantum Materials Database"}, "ground_state": {"method": "r²SCAN+rVV10", "program": "dft", "energy_above_hull_meV_per_atom": 46, "magnetic_order": "none"}, "notes_on_the_results": {"notes": ["Where the asymmetry is near 1, Vzz's sign and axis say little."]}, "run_times": {"this_property": ["r²SCAN+rVV10 single point with electric field gradients (6 atoms, 240 k-points): 18 s on 4 vCPUs (Intel Xeon)."]}}